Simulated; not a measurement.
{"formula": "Pb2OsO5(OH)", "space_group": "Cm", "property": "electric field gradients and quadrupole couplings", "method": {"name": "r²SCAN", "program": "dft", "known_error": "These runs use the DFT code's usual PAW data, as the ground state did."}, "notes": ["The gradients are for atoms at rest. Vzz is the tensor's principal value of largest size. A coupling is the size of eQVzz/h, for the isotope's tabulated quadrupole moment Q (Stone, IAEA, INDC(NDS)-0833, 2021). A site's number counts its element's sites in the structure's order.", "Spin–orbit coupling is left out, which can move the gradients at and beside Pb and Os. In our tests it moved some heavy elements' by next to nothing, and Bi's in Bi₂Se₃ by over half.", "We haven't compared a gradient at Pb and Os with measurement, so the known error doesn't cover it.", "The gradients are those of the magnetic state, whose order, uneven filling of the orbitals or slight distortion can give a site a gradient or an asymmetry that the structure's symmetry forbids. Where it makes a site's atoms differ, the largest is given. An NQR line leaves out the hyperfine field of that order, which would split it.", "Our tests had no ²H. Where water or a CH₃, NH₃ or NH₄ group turns, a measured coupling is an average, and can be far smaller.", "The gradient at Os depends on how its open d shell is filled, which spin–orbit coupling, left out here, can change. In our tests on four salts of Fe with nearly degenerate d orbitals, the splittings were mostly 1.6 to 3 times too large.", "The remaining notes are on the crystal's structure and ground state.", "With spin–orbit coupling a gap in r²SCAN is usually too narrow, so it needn't be nearer the real one than the gap without.", "r²SCAN can choose the wrong magnetic order, or give one to a crystal that really has none."], "caution": "Some of these results are doubtful; see the notes after them.", "structure": {"cell": {"a": 7.567, "b": 9.191, "c": 5.213, "beta": 130.7}, "sites": [["Pb", "4b", 0, 0.2042, 0], ["Os", "2a", 0.4647, 0, 0.3871], ["O", "2a", 0.1391, 0, 0.8646], ["O", "2a", 0.2169, 0, 0.3913], ["O", "2a", 0.5686, 0, 0.1719], ["O", "2a", 0.7337, 0, 0.8253], ["O", "4b", 0.4473, 0.2067, 0.3936], ["H", "2a", 0.1585, 0, 0.6968]], "relaxed_in": "r²SCAN", "starting_structure": "a calculated one from the Alexandria database"}, "values": {"sites": {"Pb": {"Vzz_1e21_V_per_m2": -10.2, "asymmetry": 0.88}, "Os": {"Vzz_1e21_V_per_m2": 27.7, "asymmetry": 0.95, "Vzz_axis": "at 44° to its shortest bond (to O)", "isotope": "189Os", "quadrupole_coupling_size_MHz": 577, "highest_NQR_line_MHz": 329}, "O1": {"Vzz_1e21_V_per_m2": 9.13, "asymmetry": 0.21, "isotope": "17O", "quadrupole_coupling_size_MHz": 5.65, "highest_NQR_line_MHz": 1.68}, "O2": {"Vzz_1e21_V_per_m2": 6.77, "asymmetry": 0.13, "isotope": "17O", "quadrupole_coupling_size_MHz": 4.19, "highest_NQR_line_MHz": 1.25}, "O3": {"Vzz_1e21_V_per_m2": -7.2, "asymmetry": 0.1, "isotope": "17O", "quadrupole_coupling_size_MHz": 4.46, "highest_NQR_line_MHz": 1.33}, "O4": {"Vzz_1e21_V_per_m2": 5.12, "asymmetry": 0.6, "isotope": "17O", "quadrupole_coupling_size_MHz": 3.17, "highest_NQR_line_MHz": 0.896}, "O5": {"Vzz_1e21_V_per_m2": 3.46, "asymmetry": 0.33, "isotope": "17O", "quadrupole_coupling_size_MHz": 2.14, "highest_NQR_line_MHz": 0.629}, "H": {"Vzz_1e21_V_per_m2": 3.61, "asymmetry": 0.02, "isotope": "2H", "quadrupole_coupling_size_MHz": 0.25, "highest_NQR_line_MHz": 0.188}}}, "ground_state": {"method": "r²SCAN", "program": "dft", "energy_above_hull_meV_per_atom": 0, "magnetic_order": "antiferromagnetic"}, "notes_on_the_results": {"notes": ["By Löwdin's projections in the DFT code, Os's d orbitals hold 5.54 electrons, and dxy + dx²−y² − (dxz + dyz)/2 − dz² is +0.11, with z along the axis of Vzz. These counts move charge from anions to cations, so they compare only between sites with like neighbours, and to about 0.03 electron. A positive imbalance makes Vzz more positive, but uneven p orbitals, which aren't counted, often outweigh it.", "Where the asymmetry is near 1, Vzz's sign and axis say little.", "The remaining notes are on the crystal's structure and ground state.", "In r²SCAN, a gap as narrow as this crystal's is often half the real one, or less."]}, "run_times": {"this_property": ["r²SCAN single point with electric field gradients (20 atoms, 192 k-points, spin-polarised): 3.8 min on 4 vCPUs (Intel Xeon).", "r²SCAN single point (20 atoms, 192 k-points, spin-polarised): 86 s on 16 vCPUs (Intel Xeon).", "Together these used 38 vCPU-minutes."]}}